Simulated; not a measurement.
{"material": "amorphous Ti₀.₉Hf₀.₁O₂ on monolayer MoS₂", "family": "amorphous insulators on monolayer channels", "design": {"channel": "MoS2", "host": "Ti", "guest": "Hf", "share": 0.1, "nitrogen": 0}, "what": "one cell of amorphous Ti₀.₉Hf₀.₁O₂", "formula": "Hf3Ti31O68", "method": "Quenched from the melt with the learned potential PET-MAD, which also gave the vibrations, and relaxed with its cell in r²SCAN (our DFT code). The gap with vibrations is from one snapshot, so its difference from the gap at rest is noisy. A gap is at Γ. It passes over one filled level for every 20 anions, and up to as many empty ones that are spread over fewer than ten atoms. Our DFT code is version 0.2.0, and VASP is version 6.6.1, in our patched build r10. PET-MAD gives forces in two ways, as the gradient of its energy and by a quicker direct prediction, which needn't agree with it. This cell was quenched with the gradient, and the glasses in the method's own check against measurements with the direct forces. The optical permittivity is from r²SCAN in VASP.", "check_against_measurements": {"summary": "This method failed its check, against 20 barriers for holes by photoemission on MoS₂ and WS₂ of one or more layers. A change of insulator was 1.31 eV off (root mean square), where 0.5 was allowed and predicting no change gives 1.28. The values were 1.0 eV off, and the worst, one each of TiO₂ and ZnO, 2.5 eV. Three changes of channel on silica were 0.95 eV off, against 0.57. Six conduction edges by internal photoemission were from 0.4 eV too low to 1.4 eV too high. These figures are from before hydrogen was tethered to the anions in the melt. The channel's gap, which the barrier for electrons subtracts, is unchecked, as are the density, the permittivity and the bonds.", "properties": {}}, "caveats": ["By our own rule, a cell is partly crystallised if its cations' strongest Bragg peak is over half a perfect crystal's. Glassy ones have 0.15 to 0.4 of it, and some lie between.", "The hybrid's gaps of these glasses can miss those of real films by about 2 eV either way. Silica's is 9.9 eV against a measured 8.9 (Afanas'ev and Stesmans, 2000)."], "quench_ps": 13.8, "partly_crystallised": false, "density_g_cm3": 3.904, "optical_permittivity_zz": 4.622, "gap_ev": {"r2scan": 3.379, "hse06": 4.571, "dielectric_dependent_pbe0": 5.012, "dielectric_dependent_pbe0_with_vibrations": 4.63}, "cations": {"Hf": {"anions_around": 6.333, "median_bond_angstrom": 2.154}, "Ti": {"anions_around": 5.323, "median_bond_angstrom": 1.913}}, "largest_force_left_ev_angstrom": 0.044, "structure_from_learned_potential": {"lattice_angstrom": [[11.061, 0.0, 0.0], [0.0, 11.061, 0.0], [0.0, 0.0, 11.061]], "sites_fractional": [["Hf", 0.9706, 0.3406, 0.3479], ["Ti", 0.5593, 0.6395, 0.9987], ["O", 0.335, 0.9126, 0.4961], ["O", 0.4236, 0.1134, 0.3496], ["Ti", 0.9272, 0.6801, 0.7139], ["O", 0.5789, 0.1779, 0.7486], ["O", 0.3585, 0.5943, 0.3424], ["Ti", 0.1889, 0.058, 0.087], ["O", 0.9361, 0.6113, 0.1255], ["O", 0.0318, 0.3127, 0.53], ["Hf", 0.9287, 0.9881, 0.9654], ["O", 0.4221, 0.3418, 0.8835], ["O", 0.5423, 0.7682, 0.4326], ["Ti", 0.2138, 0.542, 0.4055], ["Ti", 0.6893, 0.8375, 0.3992], ["Ti", 0.7115, 0.8936, 0.7225], ["O", 0.2334, 0.4409, 0.5341], ["O", 0.005, 0.3, 0.1636], ["O", 0.9584, 0.815, 0.9984], ["O", 0.5513, 0.2994, 0.2032], ["Ti", 0.7475, 0.5387, 0.3818], ["O", 0.323, 0.4301, 0.1486], ["O", 0.9771, 0.6052, 0.8678], ["O", 0.0155, 0.838, 0.2442], ["O", 0.083, 0.6205, 0.3423], ["O", 0.1931, 0.0525, 0.2604], ["O", 0.1147, 0.4321, 0.991], ["O", 0.1431, 0.4027, 0.3055], ["Ti", 0.6729, 0.0479, 0.1648], ["O", 0.8148, 0.4111, 0.27], ["Ti", 0.1728, 0.3593, 0.1268], ["Ti", 0.9402, 0.4266, 0.6282], ["O", 0.4522, 0.6502, 0.1409], ["Ti", 0.3415, 0.7848, 0.1171], ["Ti", 0.4534, 0.4939, 0.2168], ["O", 0.4543, 0.5619, 0.6272], ["O", 0.9256, 0.1627, 0.3699], ["O", 0.6253, 0.5151, 0.2698], ["O", 0.6742, 0.1327, 0.3373], ["Ti", 0.1956, 0.0422, 0.781], ["Ti", 0.785, 0.0809, 0.4509], ["O", 0.8034, 0.4171, 0.0214], ["O", 0.2665, 0.5332, 0.8114], ["O", 0.6112, 0.4161, 0.7069], ["Ti", 0.8863, 0.2815, 0.0463], ["O", 0.1189, 0.0158, 0.9249], ["O", 0.3986, 0.3395, 0.6566], ["O", 0.7868, 0.9873, 0.0723], ["O", 0.5356, 0.5898, 0.8381], ["O", 0.3475, 0.8372, 0.2729], ["Ti", 0.911, 0.157, 0.7425], ["O", 0.3707, 0.0569, 0.8517], ["Ti", 0.1095, 0.4879, 0.8332], ["Ti", 0.155, 0.8381, 0.5618], ["O", 0.8796, 0.4576, 0.4714], ["O", 0.2558, 0.1942, 0.729], ["Ti", 0.53, 0.2326, 0.3515], ["O", 0.7785, 0.6978, 0.3773], ["O", 0.8239, 0.7829, 0.7946], ["Ti", 0.6318, 0.5946, 0.6707], ["O", 0.2354, 0.1775, 0.4918], ["O", 0.4413, 0.3848, 0.3832], ["O", 0.1139, 0.9593, 0.4539], ["O", 0.4622, 0.7936, 0.98], ["O", 0.6458, 0.9112, 0.2599], ["O", 0.2381, 0.7015, 0.5027], ["O", 0.5645, 0.4805, 0.0617], ["Ti", 0.1882, 0.2943, 0.5983], ["Ti", 0.6871, 0.3932, 0.1494], ["Ti", 0.4752, 0.9579, 0.9428], ["O", 0.0164, 0.0502, 0.1212], ["O", 0.0082, 0.783, 0.6117], ["O", 0.635, 0.5264, 0.5058], ["O", 0.8395, 0.0126, 0.7931], ["O", 0.5466, 0.0452, 0.0604], ["O", 0.8497, 0.9476, 0.3797], ["O", 0.2098, 0.9009, 0.7058], ["O", 0.2275, 0.2125, 0.0705], ["O", 0.5962, 0.9348, 0.827], ["O", 0.2003, 0.7072, 0.1071], ["Ti", 0.6768, 0.2737, 0.6643], ["Ti", 0.8788, 0.6761, 0.9893], ["Hf", 0.0118, 0.003, 0.3053], ["Ti", 0.3814, 0.7669, 0.4158], ["O", 0.0789, 0.3517, 0.7461], ["O", 0.7116, 0.685, 0.0089], ["O", 0.6356, 0.7526, 0.665], ["O", 0.8078, 0.5705, 0.6693], ["O", 0.8389, 0.3251, 0.7244], ["O", 0.053, 0.0996, 0.6994], ["Ti", 0.4175, 0.2159, 0.7866], ["Ti", 0.0594, 0.6948, 0.1987], ["O", 0.0405, 0.5521, 0.6658], ["O", 0.8032, 0.1545, 0.5997], ["Ti", 0.4918, 0.4219, 0.5355], ["O", 0.5984, 0.2795, 0.5111], ["Ti", 0.2813, 0.0452, 0.407], ["Ti", 0.4169, 0.4786, 0.7797], ["O", 0.7032, 0.9457, 0.5468], ["O", 0.9253, 0.1836, 0.9155], ["O", 0.3138, 0.9462, 0.0577], ["O", 0.7559, 0.2195, 0.1244]]}, "structure_after_r2scan": {"lattice_angstrom": [[11.023, 0.017, 0.123], [0.017, 11.215, 0.239], [0.123, 0.239, 10.698]], "sites_fractional": [["Hf", 0.965, 0.3262, 0.3474], ["Ti", 0.5589, 0.6412, 0.9967], ["O", 0.3245, 0.9094, 0.4941], ["O", 0.4182, 0.1161, 0.3492], ["Ti", 0.9056, 0.6884, 0.721], ["O", 0.5755, 0.1881, 0.7603], ["O", 0.3722, 0.594, 0.3682], ["Ti", 0.1888, 0.0527, 0.0842], ["O", 0.9263, 0.6041, 0.1493], ["O", 0.0042, 0.2949, 0.544], ["Hf", 0.9312, 0.9625, 0.9502], ["O", 0.4189, 0.3565, 0.8895], ["O", 0.5467, 0.7751, 0.4604], ["Ti", 0.2187, 0.5606, 0.4341], ["Ti", 0.6921, 0.8378, 0.3917], ["Ti", 0.7335, 0.9024, 0.7208], ["O", 0.206, 0.4293, 0.5404], ["O", 0.9927, 0.2869, 0.1485], ["O", 0.9729, 0.8052, 0.0494], ["O", 0.5447, 0.3028, 0.1984], ["Ti", 0.7571, 0.5405, 0.3622], ["O", 0.3171, 0.4274, 0.152], ["O", 0.9694, 0.6113, 0.8778], ["O", 0.043, 0.8174, 0.2982], ["O", 0.1111, 0.5862, 0.3154], ["O", 0.1932, 0.0458, 0.2616], ["O", 0.1149, 0.4417, 0.9943], ["O", 0.1371, 0.3487, 0.3002], ["Ti", 0.672, 0.0455, 0.1522], ["O", 0.8064, 0.3939, 0.2703], ["Ti", 0.1694, 0.3469, 0.129], ["Ti", 0.9363, 0.4395, 0.6304], ["O", 0.4424, 0.6415, 0.134], ["Ti", 0.3453, 0.7858, 0.1129], ["Ti", 0.4504, 0.4841, 0.2126], ["O", 0.4603, 0.5731, 0.6166], ["O", 0.9239, 0.1501, 0.3682], ["O", 0.6284, 0.5148, 0.26], ["O", 0.665, 0.129, 0.3349], ["Ti", 0.2028, 0.0492, 0.7763], ["Ti", 0.779, 0.08, 0.4452], ["O", 0.8024, 0.4101, 0.0101], ["O", 0.2634, 0.5425, 0.8012], ["O", 0.6127, 0.4254, 0.7042], ["Ti", 0.8807, 0.2685, 0.0306], ["O", 0.1205, 0.0086, 0.9173], ["O", 0.4059, 0.3545, 0.6563], ["O", 0.7849, 0.9833, 0.0549], ["O", 0.5387, 0.6036, 0.8275], ["O", 0.3676, 0.8262, 0.2726], ["Ti", 0.9159, 0.1682, 0.7262], ["O", 0.3736, 0.0583, 0.8318], ["Ti", 0.1031, 0.5, 0.8354], ["Ti", 0.143, 0.8465, 0.5675], ["O", 0.8936, 0.4695, 0.4597], ["O", 0.2463, 0.2201, 0.7565], ["Ti", 0.5239, 0.2344, 0.3527], ["O", 0.7757, 0.7021, 0.3578], ["O", 0.8584, 0.8097, 0.8433], ["Ti", 0.6424, 0.5926, 0.6688], ["O", 0.243, 0.1718, 0.5141], ["O", 0.435, 0.3825, 0.3819], ["O", 0.1029, 0.9778, 0.4719], ["O", 0.4673, 0.7989, 0.9744], ["O", 0.6338, 0.9088, 0.2516], ["O", 0.2271, 0.706, 0.512], ["O", 0.5623, 0.48, 0.052], ["Ti", 0.164, 0.2811, 0.6085], ["Ti", 0.6876, 0.3898, 0.1408], ["Ti", 0.4772, 0.9617, 0.9302], ["O", 0.0177, 0.0272, 0.1186], ["O", 0.9893, 0.7938, 0.6175], ["O", 0.6488, 0.5344, 0.4989], ["O", 0.8531, 0.0143, 0.7693], ["O", 0.5483, 0.0508, 0.0432], ["O", 0.8376, 0.9457, 0.361], ["O", 0.2004, 0.9036, 0.7088], ["O", 0.2241, 0.2064, 0.0608], ["O", 0.6026, 0.9313, 0.8116], ["O", 0.2001, 0.7199, 0.0996], ["Ti", 0.675, 0.2771, 0.6653], ["Ti", 0.8786, 0.6802, 0.0074], ["Hf", 0.0099, 0.9897, 0.3061], ["Ti", 0.3889, 0.764, 0.4263], ["O", 0.0594, 0.3667, 0.7533], ["O", 0.7098, 0.6852, 0.0193], ["O", 0.7261, 0.7402, 0.6747], ["O", 0.8096, 0.5471, 0.6863], ["O", 0.831, 0.3204, 0.7278], ["O", 0.068, 0.1192, 0.6891], ["Ti", 0.4124, 0.2352, 0.7915], ["Ti", 0.0587, 0.6994, 0.1955], ["O", 0.0295, 0.5706, 0.6652], ["O", 0.7909, 0.1601, 0.5921], ["Ti", 0.5001, 0.4355, 0.5262], ["O", 0.6008, 0.291, 0.5059], ["Ti", 0.2763, 0.049, 0.4138], ["Ti", 0.4148, 0.4905, 0.7758], ["O", 0.7072, 0.9449, 0.5475], ["O", 0.9254, 0.1648, 0.9056], ["O", 0.3189, 0.9492, 0.0525], ["O", 0.7473, 0.2119, 0.1158]]}, "run_times": ["r²SCAN and HSE06 on the channel in our DFT code, 2 runs (3 to 12 atoms): 8 to 30 s each on 16 vCPUs (AMD EPYC, Intel Xeon).", "melt and quench of the film with PET-MAD, 16 runs (126 atoms): 794 to 2,657 s each on 4 vCPUs (AMD EPYC, Intel Xeon).", "relaxation of the sheet on the film with PET-MAD and D3, 16 runs (162 atoms): 258 to 628 s each on 4 vCPUs (AMD EPYC, Intel Xeon).", "r²SCAN+rVV10 relaxation of the stack in our DFT code, 16 runs (162 atoms): 73 to 143 s each on 16 vCPUs (AMD EPYC, Intel Xeon).", "melt, quench and vibrations of the glass with PET-MAD, on its energy's gradient, 6 runs (102 atoms): 3,449 to 3,551 s each on 4 vCPUs (AMD EPYC).", "r²SCAN relaxation of the glass in our DFT code, 6 runs (102 atoms): 128 to 396 s each on 16 vCPUs (AMD EPYC, Intel Xeon).", "levels of the glass in our DFT code, once with HSE06 and twice with dielectric-dependent PBE0, 6 runs (102 atoms): 291 to 776 s each on 16 vCPUs (AMD EPYC, Intel Xeon)."]}